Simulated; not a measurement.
{"property": "capture of carriers at a defect's level", "host": "wurtzite GaN", "formula": "GaN", "space_group": "P6_3mc", "defect": "Cd on a site of Ga", "symbol": "Cd_Ga", "level": "(0/-1)", "series": ["Capture at the levels of Cd_Ga in wurtzite GaN", "Capture at the (0/-1) level of Cd_Ga in wurtzite GaN, alone and with a neighbouring defect", "Capture at the (0/-1) level of defects on a site of Ga in wurtzite GaN", "Capture at the (0/-1) level of Cd on a cation's site, in several hosts"], "method": "Every value is calculated by DFT, and not measured, in our plane-wave PAW DFT code. Each is under its method's name: the screened hybrid HSE06; DD-r²SCAN, which is r²SCAN with a share of 1/ε∞ = 0.184 of unscreened exact exchange; the middle-range hybrid HISS; or plain r²SCAN, whose gap is too narrow. The cell has 156 sites, on r²SCAN's lattice, with one mean-value k-point and smooth cutoffs centred on 480 eV (HSE06 and HISS) and 510 eV (DD-r²SCAN and r²SCAN). Each charge's start came from a search of many sites, shapes and spins in r²SCAN and HSE06, on an earlier build. HSE06 relaxed those starts. To find two states that a downhill path joins, one charge's structure is then given the other charge and relaxed. Each method relaxed both states at those spins, and followed each along the line through the minima, with closed shells kept unpolarised. Lower electronic states were searched for at both minima's structures, and not at the other points. The points take a looser SCF tolerance than the default, which moved a test's energy by under 0.2 meV. Where the carrier leaves its orbital on the defect, the difference of the two curves is extended as a straight line. Levels have Kumagai and Oba's correction (Phys. Rev. B 89, 195205), and count from that method's own band edges. The ions beyond the cell are added, as a second vibration that a point charge displaces, to the relaxation energies, Huang–Rhys factors, light, barriers and cross-sections. Cross-sections follow Alkauskas, Yan and Van de Walle (Phys. Rev. B 90, 075202), on each method's anharmonic curves. All take HSE06's electron–phonon coupling with the bands within 26 meV of the edge, uncorrected for the cell's charge, and a point charge's Sommerfeld factor at HSE06's harmonic mean mass. That analysis is by our own code. There is no spin–orbit coupling, dispersion term, vibrational entropy or narrowing of the gap by vibrations.", "lab_check": {"result": "This kind missed most of the marks that were set before it was compared with measurements. Only its levels passed. The figures are HSE06's, mostly for Si, Ge and GaN, and no gate oxide or silicon nitride was checked.", "levels": "Passed in HSE06 and DD-r²SCAN, and missed in the other two. 55 of 57 were found, and missed by 0.13 eV on average (10% of the gap), and by up to 0.67. DD-r²SCAN's missed by 0.13, HISS's by 0.18 and r²SCAN's by 0.28. Differences within a host missed by 0.14 eV, which is 90% of their mean size, though those over 0.2 eV had the right sign in 93% of pairs. The only three in oxides (Ga₂O₃ and ZnO) were all about 0.4 eV too shallow (34 to 71% of their depth). HSE06's gaps of GaN and AlN are 8% too narrow, and the other hybrids' 5 to 16% too wide. Oxides' gaps may be further off.", "relaxation_energies": "Missed. 20 were too large by 0.17 eV on average (53% of the measured mean), as an offset and not a factor, and the other hybrids' were larger still. In GaN about 0.07 eV of that comes from how the measured ones are defined. Changes within a host were good to 28%, and those over 0.1 eV had the right sign in 96% of pairs. Ten phonon energies were 37% too low, largely as they leave out the ions beyond the cell.", "light": "Missed. All 16 energies were too low, by 0.45 eV on average (17%; DD-r²SCAN's missed by 12% and HISS's by 11%) and by up to 1.3 in ZnO, though changes over 0.2 eV within a host all had the right sign. Ten widths in GaN were within 11% on average, but their order was unreliable.", "cross_sections": "Missed badly. 30 of 44 got a value. The 16 that release under three times their relaxation energy were off by a median factor of 10, and by up to 10⁵. The other 14 were off by a median factor of about 6,000, and by up to 10¹⁰ or more, nearly all too low, as were all 7 at attractive centres.", "barriers": "Missed. The cross-sections' own had a value for only 11, which missed by 0.02 eV on average, or as much as their size. Of the 16 classical barriers on the curves, 8 were under 0.1 eV, and the rest were 0.12 to 2.3 eV. So a high barrier or a small cross-section here doesn't show that the real capture is slow."}, "known_error": "A random sample, of 69 levels of 25 defects, was repeated in HSE06 in a cell about twice as large, at one k-point. In gaps over 2 eV the levels moved by 0.3% of the gap on average, the relaxation energies by 1.5% of their mean and the barriers by 5% of theirs. In narrower gaps those were 1.3%, 7% and 27%, the last mostly in a few cases. Cross-sections typically moved under twofold, but at worst by over 10⁵ (in Ge). By the later, fuller set of those repeats, about one in nine distances between the minima, and one in seven Huang–Rhys factors, moved by 10% or more. Searching 26 crossings in all coordinates changed their barriers by about 20% of their mean, and lowered 5 by over 0.1 eV. In a small cell, VASP's HSE06 repeated 172 sums of the two relaxation energies to 0.3% of their mean in the wider gaps, and to 0.5% in the narrower. In one more it ended in another electronic state, and was 55% higher. A barrier that rests on an extended curve is rough. Searching 61 defects again, with three times the random moves, found a lower state at 7 of their 183 stable charges (4%).", "definitions": "Q is the mass-weighted distance along the straight line from the higher charge's minimum (x = 0) to the lower's (x = 1). A charge's relaxation energy is its energy at the other's structure above its own minimum. Its phonon energy is from the cell's curvature along Q about that minimum, and its Huang–Rhys factor counts the phonons in its relaxation. A barrier on the curves is the least classical energy at which the two states meet, with the carrier at its band's edge. Tunnelling or a crossing off the line can make a real activation energy far lower, and a repulsive centre's field adds to it. Marcus's is (released − λ)²/4λ, for the mean relaxation energy λ, where the two are within twofold. A capture is inverted if it releases more than the final charge's relaxation energy. Light's energies are vertical ones, between the level and that band's edge. They're given where they lie in the gap and both charges keep the carrier on the defect, and don't show that it glows. A width is at half height, for a Gaussian. It takes one vibration along the line for all those in the cell, and so is narrower than they would give wherever soft and stiff ones both take part. A cross-section is for direct capture by many phonons alone, into one final structure, and is the coefficient over √(3kT/m), with the density-of-states mass. It leaves out capture through excited or hydrogen-like states, other vibrations, Auger capture and light, so a real one can be far larger. The carrier is taken to be in its band, though many oxides trap holes by themselves. A host's atom between the sites, with an empty site beside it, has sometimes just swung aside by about 1 Å, with its bonds whole. A small v is a vacancy.", "band_gap_eV": {"HSE06": 3.21, "DD-r²SCAN": 3.69, "HISS": 4.06, "r²SCAN": 2.36}, "level_above_valence_band_eV": {"HSE06": 0.47, "DD-r²SCAN": 0.72, "HISS": 0.75, "r²SCAN": 0.23}, "distance_between_the_minima_u½Å": {"HSE06": 1.29, "DD-r²SCAN": 1.44, "HISS": 1.78, "r²SCAN": 0.6}, "longest_move_of_an_atom_Å": {"HSE06": 0.06, "DD-r²SCAN": 0.07, "HISS": 0.1, "r²SCAN": 0.03}, "part_of_each_relaxation_energy_from_ions_beyond_the_cell_eV": 0.14, "states": [{"charge": 0, "net_spin_μB": 1, "relaxation_is_a_rough_one_from_an_extended_curve_in": "HSE06 and DD-r²SCAN", "relaxation_energy_eV": {"HSE06": 0.32, "DD-r²SCAN": 0.37, "HISS": 0.51, "r²SCAN": 0.19}, "phonon_energy_meV": {"HSE06": 31, "DD-r²SCAN": 31, "HISS": 32, "r²SCAN": 31}, "Huang_Rhys_factor": {"HSE06": 7.2, "DD-r²SCAN": 8.8, "HISS": 13.0, "r²SCAN": 2.9}}, {"charge": -1, "net_spin_μB": 0, "structure_in_HSE06": "One Cd lies on a 4-fold site of Ga, with 4 N at 2.18 Å.", "relaxation_energy_eV": {"HSE06": 0.43, "DD-r²SCAN": 0.5, "HISS": 0.65, "r²SCAN": 0.21}, "phonon_energy_meV": {"HSE06": 39, "DD-r²SCAN": 39, "HISS": 38, "r²SCAN": 39}, "Huang_Rhys_factor": {"HSE06": 8.9, "DD-r²SCAN": 11.0, "HISS": 15.0, "r²SCAN": 3.3}}], "electron_capture": {"reaction": "Cd_Ga(0) + e⁻ → Cd_Ga(-1)", "centre": "neutral", "energy_released_eV": {"HSE06": 2.74, "DD-r²SCAN": 2.97, "HISS": 3.31, "r²SCAN": 2.13}, "barrier_rests_on_an_extended_curve_in": "r²SCAN", "barrier_on_the_curves_eV": {"r²SCAN": "over 2.5"}, "Marcus's_barrier_eV": {"HSE06": "over 2.5", "DD-r²SCAN": "over 2.5", "HISS": "over 2.5", "r²SCAN": "over 2.5"}, "emitted_light_eV": {"HSE06": 2.31, "DD-r²SCAN": 2.48, "HISS": 2.66, "r²SCAN": 1.92}, "its_width_at_0_K_eV": {"HSE06": 0.38, "DD-r²SCAN": 0.4, "HISS": 0.43, "r²SCAN": 0.3}, "absorbed_light_that_frees_the_carrier_eV": {"HISS": 3.82, "r²SCAN": 2.32}, "doubts_on_the_cross_section": "In HSE06 the capture releases over three times its relaxation energy, where one vibration gives far too little, and other routes usually take over. The coupling along the line is very weak, as it is where symmetry forbids it, so other vibrations, or a band just past the edge, may carry the capture.", "direct_multiphonon_cross_section_at_300_K_cm²": {"HSE06": "under 1e-24", "DD-r²SCAN": "under 1e-24", "HISS": "under 1e-24", "r²SCAN": "under 1e-24"}, "in_HSE06": {"coupling_eV_per_u½Å": 0.0018, "coupling_taken_at": "Cd_Ga(0)", "Sommerfeld_factor_at_300_K": 1.0}}, "hole_capture": {"reaction": "Cd_Ga(-1) + h⁺ → Cd_Ga(0)", "centre": "attractive", "energy_released_eV": {"HSE06": 0.47, "DD-r²SCAN": 0.72, "HISS": 0.75, "r²SCAN": 0.23}, "barrier_rests_on_an_extended_curve_in": "HSE06, DD-r²SCAN, HISS and r²SCAN", "barrier_on_the_curves_eV": {"HSE06": 0.02, "HISS": 0.04, "r²SCAN": 0.0}, "Marcus's_barrier_eV": {"HSE06": 0.01, "DD-r²SCAN": 0.05, "HISS": 0.01, "r²SCAN": 0.0}, "emitted_light_eV": {"HISS": 0.24}, "absorbed_light_that_frees_the_carrier_eV": {"HSE06": 0.9, "DD-r²SCAN": 1.21, "HISS": 1.4, "r²SCAN": 0.44}, "doubts_on_the_cross_section": "A value over 3.2e-14 cm² passes what s-wave scattering allows at 300 K, so it only shows that the capture is very fast.", "direct_multiphonon_cross_section_at_300_K_cm²": {"HSE06": 7.5e-13, "DD-r²SCAN": 2e-13, "HISS": 8.1e-13, "r²SCAN": 3.2e-13}, "its_range_among_the_hybrids_in_decades": 0.6, "in_HSE06": {"coupling_eV_per_u½Å": 0.11, "coupling_taken_at": "Cd_Ga(0)", "Sommerfeld_factor_at_300_K": 12.0, "coefficient_at_300_K_cm³_per_s": 7.6e-06, "cross_section_cm²": {"150 K": 1.4e-12, "450 K": 5.3e-13}, "its_activation_energy_near_300_K_eV": -0.02}}, "agreement_between_methods": {"the_level_lies": {"in the gap's lower half": "HSE06, DD-r²SCAN, HISS and r²SCAN"}, "the_lower_barrier_on_the_curves_is": {"the hole's": "HSE06, DD-r²SCAN, HISS and r²SCAN"}, "the_electron's_capture_is": {"inverted": "HSE06, DD-r²SCAN, HISS and r²SCAN"}, "the_hole's_capture_is": {"inverted": "HSE06, DD-r²SCAN, HISS and r²SCAN"}, "range_of_λ_among_the_hybrids_as_percent_of_its_mean": 45}, "atoms_in_HSE06": {"orbital_that_takes_the_carrier": "By Löwdin's projections at x = 0.5 and one k-point, which can make like atoms differ, it has 41% on N4 (mostly p), 6% on N2 (mostly p), 5% on N5 (mostly p) and 5% on N1 (mostly p), and 10% on the half of the atoms that is furthest from the defect.", "bonds_and_near_distances_that_change_most_Å_from_0_to_-1": ["N4–Cd1 2.265 → 2.177", "Ga3–N4 1.954 → 1.900", "N4–Ga2 1.943 → 1.891", "Ga1–N4 1.942 → 1.891", "N1–Cd1 2.143 → 2.177", "N2–Cd1 2.143 → 2.177"], "columns": "atom | place at x = 0, in Å from the defect's middle | move to x = 1, in Å | moments at x = 0 and 1, in μB | Bader charges likewise", "nearest_atoms": ["Cd1 | 0.00 0.00 0.00 | -0.05 -0.03 -0.01 | 0.07 0.00 | 1.02 1.00", "N1 | -0.07 2.01 -0.74 | 0.02 0.01 0.01 | 0.05 0.00 | -1.63 -1.66", "N2 | 1.70 -1.07 -0.74 | 0.03 0.01 0.01 | 0.05 0.00 | -1.63 -1.66", "N3 | -0.07 -0.04 2.15 | 0.01 0.01 0.02 | 0.04 0.00 | -1.63 -1.66", "N4 | -1.85 -1.07 -0.75 | 0.02 0.01 0.01 | 0.50 0.00 | -1.36 -1.66", "Ga1 | -1.65 -2.85 0.00 | -0.02 0.05 -0.03 | 0.01 0.00 | 1.69 1.69", "Ga2 | -3.29 0.00 0.00 | 0.03 -0.05 -0.03 | 0.01 0.00 | 1.69 1.69", "Ga3 | -1.65 -0.95 -2.69 | -0.01 -0.01 0.06 | 0.01 0.00 | 1.69 1.69", "N5 | -4.85 -0.95 -0.67 | -0.03 0.00 0.00 | 0.05 0.00 | -1.67 -1.69"]}, "curves_in_HSE06": {"columns": "x | Q in u½Å | the cell's energy in eV above its own minimum, of Cd_Ga(0) | of Cd_Ga(-1). Brackets mark a point that the curve leaves out, as one charge's electrons are changing their state there or before it, and a dash one that wasn't obtained.", "points": ["-3.59 | -4.62 | 2.591 | 5.213", "-2.63 | -3.38 | 1.395 | 3.381", "-1.73 | -2.22 | 0.604 | 1.985", "-0.87 | -1.12 | 0.152 | 0.968", "0.00 | 0.00 | 0.000 | 0.285", "0.25 | 0.32 | 0.012 | 0.162", "0.50 | 0.64 | 0.045 | 0.073", "0.75 | 0.96 | 0.097 | 0.018", "1.00 | 1.29 | (0.164) | 0.000", "1.69 | 2.18 | (0.380) | 0.146", "2.39 | 3.08 | – | 0.611", "3.09 | 3.97 | – | 1.412", "3.80 | 4.88 | – | 2.615"]}, "host_crystal": {"primitive_cell_Å": ["3.1839 0.0000 0.0000", "-1.5920 2.7574 0.0000", "0.0000 0.0000 5.1846"], "supercell_matrix": [[3, -1, 1], [-2, -3, 2], [1, -2, -2]], "nearest_image_Å": 12.6, "means_over_directions_in_r²SCAN": {"optical_permittivity": 5.43, "static_permittivity": 9.95, "mean_longitudinal_optical_phonon_meV": 91}, "masses_of_one_band_and_valley_in_HSE06": {"electron": {"density_of_states": 0.2, "harmonic_mean": 0.2}, "hole": {"density_of_states": 1.4, "harmonic_mean": 0.51}}}, "run_times": ["HSE06 relaxation and search for lower electronic states in our DFT code, 3 runs (156 atoms): 22 to 27 s each on one H200.", "HSE06 in our DFT code: both charges' relaxations, the points of both curves, and the searches for lower electronic states (156 atoms): 153 s on one H200.", "HSE06 relaxation of the perfect supercell, and band edges in the primitive cell, in our DFT code (156 atoms): 19 s on one H200.", "HSE06 electron–phonon couplings with the band edges in our DFT code (156 atoms): 109 s on one H200.", "DD-r²SCAN in our DFT code: both charges' relaxations, the points of both curves, and the searches for lower electronic states (156 atoms): 221 s on one H200.", "DD-r²SCAN relaxation of the perfect supercell, and band edges in the primitive cell, in our DFT code (156 atoms): 17 s on one H200.", "HISS in our DFT code: both charges' relaxations, the points of both curves, and the searches for lower electronic states (156 atoms): 214 s on one H200.", "HISS relaxation of the perfect supercell, and band edges in the primitive cell, in our DFT code (156 atoms): 28 s on one H200.", "r²SCAN in our DFT code: both charges' relaxations, the points of both curves, and the searches for lower electronic states (156 atoms): 344 s on 32 vCPUs (AMD EPYC).", "r²SCAN relaxation of the perfect supercell, and band edges in the primitive cell, in our DFT code (156 atoms): 12 s on one H200."]}